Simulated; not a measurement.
{"formula": "Ru3Ir", "space_group": "Pmm2", "property": "plasma frequency and Fermi velocity", "method": {"name": "r²SCAN", "program": "The DFT code and BoltzTraP2 26.3.1", "known_error": "In our tests on 28 metals, its plasma frequencies missed the measured ones by 13% in the median and were mostly too high, most of all in the magnets Fe and FeSn, at 1.7 and 2.6 times the measured."}, "notes": ["BoltzTraP2 interpolated the bands from 594 irreducible k-points. The sums over the Fermi surface are at 300 K, without spin–orbit coupling. The plasma frequency is Drude's, unscreened. All electrons are taken to have one mean free path λ, which isn't calculated. Correlations that make electrons heavier are left out."], "caution": "The crystal's structure or ground state is in some doubt; see the notes after the results.", "values": {"plasma_frequency_eV": 8.2, "rms_fermi_velocity_1e5_m_per_s": 6.8, "resistivity_times_mean_free_path_1e-16_ohm_m2": 5.14, "lowest_plasma_frequency_eV": 7.77, "highest_plasma_frequency_eV": 8.5, "resistivity_times_mean_free_path_along_best_axis_1e-16_ohm_m2": 4.59, "resistivity_times_mean_free_path_along_worst_axis_1e-16_ohm_m2": 5.93}, "structure": {"cell": {"a": 2.711, "b": 4.287, "c": 4.7}, "sites": [["Ru", "1a", 0, 0, 0], ["Ru", "1b", 0, 0.5, 0.3311], ["Ru", "1c", 0.5, 0, 0.4965], ["Ir", "1d", 0.5, 0.5, 0.8314]], "relaxed_in": "r²SCAN", "starting_structure": "a calculated one from the Alexandria database"}, "ground_state": {"method": "r²SCAN", "program": "dft", "energy_above_hull_meV_per_atom": 12, "magnetic_order": "none"}, "notes_on_the_results": {"notes": ["The plasma frequency is 8.50 eV along b, 8.31 along a and 7.77 along c, with a root mean square of 8.20. On their own k-mesh, these sums have 0.76 states per eV and atom at the Fermi level.", "The resistivity times λ is 4.59 × 10⁻¹⁶ Ω m² along b, 5.07 along a and 5.93 along c, with a harmonic mean of 5.14.", "The remaining notes are on the crystal's structure and ground state.", "The crystal lies 12 meV per atom above another structure of this formula, one from the Materials Project in space group P6_3/mmc."]}, "run_times": {"this_property": ["r²SCAN single point with band energies, 3 runs (4 atoms, 792 k-points): from 41 s (bands at 320 k-points) to 59 s (bands at 594 k-points) on 4 vCPUs (Intel Xeon), summing to 2.4 min.", "BoltzTraP2, band interpolation and Boltzmann transport, 2 runs (4 atoms, 8 bands): 13 s (236 irreducible k-points) and 14 s (594 irreducible k-points) on 4 vCPUs (AMD EPYC).", "Together these used 12 vCPU-minutes."]}}